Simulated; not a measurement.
{"formula": "Y3Pd4P4", "space_group": "Immm", "property": "plasma frequency and Fermi velocity", "method": {"name": "r²SCAN", "program": "The DFT code and BoltzTraP2 26.3.1", "known_error": "In our tests on 28 metals, its plasma frequencies missed the measured ones by 13% in the median and were mostly too high, most of all in the magnets Fe and FeSn, at 1.7 and 2.6 times the measured."}, "notes": ["BoltzTraP2 interpolated the bands from 188 irreducible k-points. The sums over the Fermi surface are at 300 K, without spin–orbit coupling. The plasma frequency is Drude's, unscreened. All electrons are taken to have one mean free path λ, which isn't calculated. Correlations that make electrons heavier are left out."], "values": {"plasma_frequency_eV": 2.97, "rms_fermi_velocity_1e5_m_per_s": 3.89, "resistivity_times_mean_free_path_1e-16_ohm_m2": 23.6, "lowest_plasma_frequency_eV": 2.24, "highest_plasma_frequency_eV": 3.55, "resistivity_times_mean_free_path_along_best_axis_1e-16_ohm_m2": 17.9, "resistivity_times_mean_free_path_along_worst_axis_1e-16_ohm_m2": 35.6}, "structure": {"cell": {"a": 3.979, "b": 7.109, "c": 13.507}, "sites": [["Y", "2a", 0, 0, 0], ["Y", "4j", 0.5, 0, 0.3773], ["Pd", "8l", 0, 0.3023, 0.3266], ["P", "4h", 0, 0.2079, 0.5], ["P", "4i", 0, 0, 0.2193]], "relaxed_in": "r²SCAN", "starting_structure": "a calculated one from the Alexandria database"}, "ground_state": {"method": "r²SCAN", "program": "dft", "energy_above_hull_meV_per_atom": 67, "magnetic_order": "none"}, "notes_on_the_results": {"notes": ["The plasma frequency is 3.55 eV along b, 2.98 along a and 2.24 along c, with a root mean square of 2.97. On their own k-mesh, these sums have 0.39 states per eV and atom at the Fermi level.", "The resistivity times λ is 17.9 × 10⁻¹⁶ Ω m² along b, 23.2 along a and 35.6 along c, with a harmonic mean of 23.6."]}, "run_times": {"this_property": ["r²SCAN single point with band energies, 3 runs (11 atoms, 240 k-points): from 7 s (bands at 77 k-points) to 18 s (bands at 320 k-points) on 16 vCPUs (AMD EPYC), summing to 37 s.", "BoltzTraP2, band interpolation and Boltzmann transport, 2 runs (11 atoms, 4 bands): 3 s (77 irreducible k-points) and 4 s (188 irreducible k-points) on 4 vCPUs (AMD EPYC).", "Together these used 10 vCPU-minutes."]}}